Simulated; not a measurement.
{"step": "H2O2* → 2 OH*", "covered_by": "(CH3)3CN*, 5 in the cell, or 2.9 a nm²", "face": "Mo(110)", "about": "Part of a network of reactions for the thermal atomic layer deposition of Mo on itself. The slab was cut from the crystal at rev-vdW-DF2's lattice (a = 3.149 Å), and is 6.7 Å thick, with its lowest 50% of atoms held. In rev-vdW-DF2's tests of this slab with Cl, CO and an adatom, a finer k-mesh than the energies' moved an energy of adsorption by up to 0.03 eV (1.5%), a wider cell (where the site was the same) by 0.02 eV (0.8%), and more held layers by 0.02 eV (0.9%), where the percentages are of those energies' mean size. ", "method": "Plane-wave PAW DFT in our DFT code. rev-vdW-DF2 made the structures and vibrations, from starts that learned potentials proposed, and r²SCAN+rVV10, optB88-vdW and RPBE are single points on those structures. optB88-vdW is close kin to rev-vdW-DF2, so their agreement shows little. RPBE has no dispersion, so it binds large fragments too weakly, to the slab and to each other. A star marks what is adsorbed. Energies are electronic, with no zero-point energy unless they say so. PET-MAD ran with D3 dispersion. The slab is Mo100, with its lowest 50 atoms held, in a cell of 1.75 nm² by 25 Å, with a dipole correction. Its k-mesh is 2×2 shifted for structures and 3×3 for energies, which are extrapolated from a Gaussian smearing of 0.2 eV. Each energy had a search for lower electronic states. rev-vdW-DF2's also tested for a magnet, and the other methods have spin only where it found one. In a bond or a structure the slab's atoms are marked (s) and the layer's (l), and z is from the slab's highest atom under the layer alone. Atoms count as bonded within 1.22 times the sum of their covalent radii plus 0.1 Å, and hollows of different stacking aren't told apart. Wavenumbers are with the slab held still, so by the reduced mass the stretch of a bond to one of its atoms is too low, by up to about half where that atom is much the lighter. The layer is held still too, so the stretch of a heavy atom's bond to one of its light atoms can be several times too low. The layer's copies are spectators, and whatever the equation names is added to them. Every structure has that same count, which stay whole on the slab but are arranged anew, and its energy is taken against the layer alone, as its own search arranged it, which needn't be the lowest way. What is added can squeeze the spectators into the rest of a small cell, which can cost more than on a wide face at this coverage. Only a metal atom that is added, bare or in a complex, may bond to spectators, and not if one of its ligands is their like. Any other bond to one counts as another species, and so as another step. Whether such a layer would form, or last at a process's temperature, isn't tested here. Each reactant and product is at its lowest found, in a cell of its own with the whole layer.", "the_layer_alone_in_rev-vdW-DF2": {"copies_by_their_bonds": {"N to 3 Mo": 5}}, "search": "The learned potential PET-MAD began 18 scans and 40 guesses with the bonds half made, tried tops in 32 further arrangements of the spectators, and refined the lowest. DFT tried 3 of its lowest paths, and a lower one may exist. Moves between sites, of the spectators too, are taken to be faster than the step.", "known_errors": ["Against 15 barriers of small molecules on Ru, Rh, Ir and NiAl, derived from measurements (three are those of functionals that match molecular beams, one of them RPBE), the mean absolute error was 0.41 eV (46% of the mean size) in rev-vdW-DF2, 0.50 (55%) in r²SCAN+rVV10, 0.35 (39%) in optB88-vdW and 0.16 (18%) in RPBE. On average rev-vdW-DF2 put the 7 from the gas 0.56 eV (77%) too low, the 5 splittings on the surface 0.29 eV (31%) too low and the 3 recombinations 0.28 eV (22%) too high. In rev-vdW-DF2, 29 differences between them of over 0.2 eV (0.87 on average) were 58% off, and 86% had the right sign. So rev-vdW-DF2 missed our pass mark (0.2 eV and 25%, with differences under 50% off and 85% right in sign). RPBE met it. Trends between faces are barely tested. No measured case had a halogen, a precursor or a large ligand, or was on Mo or a silicide.", "That check is of clean faces. Among spectators only two values were checked, water's binding among O on Ru and CO's barrier to burning among O on Rh (with 0.44 of a layer, against the measured 0.5), and the mean absolute error was 0.18 eV (20% of the mean size) in rev-vdW-DF2, 0.33 (37%) in r²SCAN+rVV10, 0.18 (21%) in optB88-vdW and 0.27 (30%) in RPBE. These are too few for a pass.", "A lower arrangement may exist. A fragment that is no step's reactant has seldom had such a start.", "Of 161 random states and tops on covered faces, a search twice as long from another seed found one lower by over 0.1 eV for 29 (18%), by 1.12 eV at most, and only a higher one for 25. It found one for 1 of the 2 that had none.", "In 14 random cases with no spin in the narrower cells, VASP's r²SCAN+rVV10 gave the saddles' heights over their two ends within 0.008 eV of this program's on average (1.0% of their mean size), and 0.04 eV at worst."], "outcome": "On the lowest proposed path DFT found no saddle, and its start relaxed straight to the products. The top is no stationary point: DFT relaxed it with its reacting coordinates held where PET-MAD's path was highest, and with springs on any other bond within the adsorbate that was about to part.", "rates": {"about": "By transition-state theory, at kT/h over the highest in free energy of the top and the two sides, with no tunnelling, diffusion or count of equivalent paths. Where two fragments meet, a constant is per site, and is to be multiplied by both coverages. The adsorbate's atoms vibrate harmonically on a rigid slab, with imaginary modes and those under 50 cm⁻¹ raised to that, which understates the entropy of what is loosely bound. They leave out the layer's own vibrations and the entropy of its arrangements. The reactants apart have no energy here, so no rise to them is counted.", "°C": [200, 300, 400]}, "in_rev-vdW-DF2": {"apart": {"OH*": "O to 3 Mo"}, "along_the_path": {"top": {"eV_against_the_top_on_the_structures_mesh": 0.0, "parting_O1–O3_Å": 1.51, "bonded": "O to 1 Mo"}, "after": {"eV_against_the_top_on_the_structures_mesh": -4.9, "parting_O1–O3_Å": 2.81, "bonded": "O to 3 Mo; O to 2 Mo"}}, "at_the_top": {"bonds_to_the_slab_Å": {"O1–Mo(s)": [2.25]}, "own_bonds_Å": {"O1–H2": 1.0, "O1–O3": 1.51, "O3–H4": 1.01}, "bader_charge_e": -0.27, "bader_charges_e": {"O1": -0.68, "H2": 0.53, "O3": -0.59, "H4": 0.47}, "work_function_eV": {"the_layer_alone": 3.5, "with_it": 3.63}, "wavenumbers_cm-1": "69i 82 115 155 192 400 453 559 1079 1307 3033 3251", "to_the_nearest_spectators_Å": ["H2–H(l) 1.92", "O3–H(l) 2.21", "O1–H(l) 2.33"], "structure_Å": "O1 0.00 0.00 2.20; H2 -0.47 -0.88 2.17; O3 -1.00 0.89 2.92; H4 -1.53 1.20 2.12; Mo(s) 0.11 0.15 -0.04; H(l) -1.49 -2.18 3.14; H(l) -2.02 2.78 3.41; H(l) 1.75 -1.26 3.10"}}, "notes": ["H2O2* has no energy on this layer, as no state was found in which both stay whole, with no bond between them that would count as another species.", "On the clean face's lowest proposed path DFT found no saddle, as it only falls towards the products, so there is no top to compare.", "Some of the clean face's values are from a cell of another width."], "run_times": ["a search for a fragment's layers with the learned potential PET-MAD (226 atoms): 4,236 s on 16 vCPUs (AMD EPYC).", "anneals by molecular dynamics, and relaxations with a learned potential, and not DFT (170 atoms): 142 s on one shared H100.", "relaxations with a learned potential, and not DFT (170 atoms): 2 s on one shared H100.", "rev-vdW-DF2 relaxation of a slab in our DFT code, 4 runs (170 atoms): 277 to 563 s each on 16 vCPUs (AMD EPYC).", "a run of our DFT code that needed more memory, 2 runs (170 to 174 atoms): 297 to 1,124 s each on 16 vCPUs (AMD EPYC, Intel Xeon).", "rev-vdW-DF2 single point on a slab in our DFT code, with a search for lower electronic states, 2 runs (170 to 174 atoms): 303 to 408 s each on 32 vCPUs (AMD EPYC).", "a search for a fragment's poses with the learned potential PET-MAD (104 atoms): 360 s on 16 vCPUs (AMD EPYC).", "a search for a step's saddles with the learned potential PET-MAD, 2 runs (104 to 174 atoms): 1,289 to 3,128 s each on 16 vCPUs (AMD EPYC, Intel Xeon).", "a search for a fragment's poses among spectators with the learned potential PET-MAD (174 atoms): 2,235 s on 16 vCPUs (Intel Xeon).", "rev-vdW-DF2 search for a saddle and its ends in our DFT code, with the learned potential PET-MAD choosing the steps (174 atoms): 2,074 s on 16 vCPUs (AMD EPYC).", "r²SCAN+rVV10 single point on a slab in our DFT code, with a search for lower electronic states, 2 runs (170 to 174 atoms): 345 to 408 s each on 16 vCPUs (AMD EPYC).", "optB88-vdW single point on a slab in our DFT code, with a search for lower electronic states, 2 runs (170 to 174 atoms): 108 to 163 s each on 16 vCPUs (AMD EPYC).", "RPBE single point on a slab in our DFT code, with a search for lower electronic states, 2 runs (170 to 174 atoms): 91 to 95 s each on 16 vCPUs (AMD EPYC).", "rev-vdW-DF2 single point on a slab in our DFT code, with a search for lower electronic states (170 atoms): 82 s on 16 vCPUs (AMD EPYC).", "rev-vdW-DF2 force constants of an adsorbate by finite differences in our DFT code (174 atoms): 2,639 s on 16 vCPUs (Intel Xeon)."]}